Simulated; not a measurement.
{"formula": "FrKNaBi", "space_group": "P-3m1", "property": "orbital make-up of the electronic states", "method": {"name": "r²SCAN+rVV10, with Löwdin's projections of the states", "program": "our DFT code", "known_error": "In our tests on 61 crystals, our DFT code and VASP agreed within 0.05 eV on a centre and 1 point on a share nine times in ten, but another choice of orbitals often changes a share by 10 to 60% of itself, and typically moves a centre by 0.1 eV, or by 0.3 for an early metal's d and 0.7 for a metal's p."}, "notes": ["Our DFT code projects the states on free atoms' orbitals, made orthogonal by Löwdin's method, and our own script averages over energy, so counts and shares are approximate.", "A shell's centre is the mean energy of the middle 80% of its filled states, over all its element's atoms, and its marks are the means around their 10% and 90% points. Its count includes its share of the bonds, so a formally empty shell has one too.", "Energies are from the valence-band top, and states are counted down to −17 eV. A shell may have gaps between its marks, so its centre is a mean and needn't be a level. Weight in a distant band can pull a mark far out, and the centre too.", "The shares of the highest filled and the lowest empty state are means over any states that are degenerate with them. Those within 0.3 eV can differ, since a flatter band nearby can outweigh that state.", "These states are calculated without spin–orbit coupling, which would split Bi 6p, and could mix or swap the make-up of the band edges.", "The remaining notes are on the crystal's structure and ground state.", "Nearly all the compounds of Fr from which the hull is built are copies of like elements' compounds, so a missing competing phase is likelier than usual.", "Without spin–orbit coupling, the gap in r²SCAN+rVV10 of a compound of Pb, Bi or Po can be far wider than the real one, as it is in PbTe and Bi₂Te₃.", "With spin–orbit coupling a gap in r²SCAN+rVV10 is usually too narrow, so it needn't be nearer the real one than the gap without."], "caution": "Some of these results are doubtful; see the notes after them.", "structure": {"cell": {"a": 5.763, "c": 12.229}, "sites": [["Fr", "2d", "1/3", "2/3", 0.0976], ["K", "2d", "1/3", "2/3", 0.4212], ["Na", "2c", 0, 0, 0.2862], ["Bi", "2d", "1/3", "2/3", 0.724]], "relaxed_in": "r²SCAN+rVV10", "starting_structure": "a guess, made by putting other elements into another crystal's structure, with its cell estimated from like compounds, by learned potentials and a fit to DFT's volumes"}, "values": {"filled_shells": {"K 3p": {"electrons_per_atom": 6.0, "centre_eV": -14.76, "lower_mark_eV": -14.8, "upper_mark_eV": -14.7}, "Bi 6s": {"electrons_per_atom": 1.8, "centre_eV": -9.16, "lower_mark_eV": -9.6, "upper_mark_eV": -8.4}, "Bi 6p": {"electrons_per_atom": 4.7, "centre_eV": -0.47, "lower_mark_eV": -1.2, "upper_mark_eV": -0.1}}, "shares_within_0.3_eV_of_the_valence_band_top_percent": {"Bi 6p": 91, "the rest": 9}, "shares_within_0.3_eV_of_the_conduction_band_bottom_percent": {"Bi 6s": 16, "Bi 6p": 14, "the rest": 70}, "shares_of_the_highest_filled_state_percent": {"Bi 6p": 95, "the rest": 5}, "shares_of_the_lowest_empty_state_percent": {"Bi 6s": 19, "the rest": 81}}, "ground_state": {"method": "r²SCAN+rVV10", "program": "our DFT code", "energy_above_hull_meV_per_atom": 11, "magnetic_order": "none"}, "notes_on_the_results": {"notes": ["The highest energy at which K 3p holds most of the states is −14.64 eV, and the next band begins 5.05 eV above that.", "At the conduction-band bottom the band is so light that few k-points lie near it, so the shares within 0.3 eV of it may be off by 10 points.", "The rest of the states lies in shells that aren't named, such as most elements' outer s, or in no orbital, as between the atoms. At the conduction-band bottom it is so large that the named shells are a poor description. Most metals' empty p shells aren't projected on, so their neighbours' counts and shares take in part of that weight."]}, "run_times": {"this_property": ["Our DFT code, r²SCAN+rVV10 single point with density of states (8 atoms, 108 k-points, 605-point k-mesh for the density of states): 27 s on 16 vCPUs (Intel Xeon)."]}}